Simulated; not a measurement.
{"formula": "BiNbO4", "space_group": "Pnna", "property": "relaxed structure and ground state", "method": {"name": "PBEsol", "program": "dft", "in_general": "The crystal is relaxed with density functional theory in a plane-wave PAW code, using PBEsol, a GGA functional, with spin. DFT starts from a learned potential's guess (PET-MAD or PET-OMat) where that lies near the starting structure, and from the starting structure too where the guess goes far. A few collinear magnetic orders are tried wherever a moment survives, and the relaxation keeps the starting symmetry unless such an order lowers it. All this is at 0 K, for perfectly ordered crystals, without zero-point energy, spin–orbit coupling, a Hubbard U or long-range dispersion forces.", "caveats": ["Spin–orbit coupling, which is left out, may narrow this gap. In our tests on 266 insulators with bismuth, pooled over methods from PBE and r²SCAN to hybrids and G₀W₀, it took 0.45 eV off the gap in the median, and up to 1.7."]}, "structure": {"cell": {"a": 5.694, "b": 11.661, "c": 4.991}, "sites": [["Bi", "4c", 0.25, 0, 0.2229], ["Nb", "4d", 0.6488, 0.25, 0.25], ["O", "8e", 0.0807, 0.0989, 0.9149], ["O", "8e", 0.1441, 0.6931, 0.0059]], "relaxed_in": "PBEsol", "starting_structure": "a measured one from the Crystallography Open Database", "before_relaxation": {"space_group": "Pnna", "cell": {"a": 5.683, "b": 11.717, "c": 4.985}, "sites": [["Bi", "4c", 0.25, 0, 0.2186], ["Nb", "4d", 0.6502, 0.25, 0.25], ["O", "8e", 0.083, 0.097, 0.907], ["O", "8e", 0.145, 0.686, 0.005]]}}, "values": {"volume_Å3_per_atom": 13.81, "density_g_per_cm3": 7.33, "formation_energy_eV_per_atom": -2.169, "band_gap_eV": 2.97, "least_direct_gap_eV": 3.05, "magnetic_order": "none"}, "measured": ["Measured at an unlisted temperature: a = 5.683 Å, b = 11.717 Å and c = 4.985 Å (Lee et al., Journal of Solid State Chemistry 174, 310, 2003; COD 1532718). The relaxed volume is 0.2% smaller. In the measured cell, the relaxed fractional coordinates put every atom within 0.09 Å of its measured place."], "notes_on_the_results": {"notes": ["Relaxed BiNbO₄: space group Pnna, 24 atoms in the primitive cell, 13.81 Å³ per atom, 7.33 g/cm³", "Neighbours: Bi has 6 O (2 at 2.15, 2 at 2.31 and 2 at 2.70 Å). Nb has 6 O (2 at 1.86, 2 at 1.98 and 2 at 2.17 Å) [NbO₆ octahedron, uneven bonds, angles 79 to 101°]. O1 has 1 Nb at 1.98 Å and 2 Bi at 2.15 and 2.31 Å. O2 has 2 Nb at 1.86 and 2.17 Å (140° apart) and 1 Bi at 2.70 Å. The shortest Bi–Bi distance is 3.61 Å, Bi–Nb 3.70 Å and Nb–Nb 3.79 Å.", "Formation energy: −2.169 eV per atom, from rhombohedral Bi (space group R-3m), bcc Nb (space group Im-3m) and O₂ molecules.", "Magnetism: no moments survive from a start with parallel spins.", "Band gap (PBEsol): 2.97 eV, indirect, from Γ to a point near k = (0.24, 0, 0). At their nearest, the two edges' k-points lie 0.26 Å⁻¹ apart. The least direct gap is 3.05 eV, at a point near k = (0.15, 0, 0). Spin–orbit coupling, which is left out, may narrow this gap. In our tests on 266 insulators with bismuth, pooled over methods from PBE and r²SCAN to hybrids and G₀W₀, it took 0.45 eV off the gap in the median, and up to 1.7. Here k is in the reciprocal axes of the conventional cell."]}, "run_times": {"this_calculation": ["PBEsol single point, 2 runs (24 atoms): 66 s (24 k-points, spin-polarised) and 79 s (120 k-points) on 4 vCPUs (Intel Xeon).", "PBEsol relaxation (24 atoms, 24 k-points, 6 steps): 72 s on 4 vCPUs (Intel Xeon).", "PBEsol single point with band energies (24 atoms, 24 k-points, bands at 71 k-points): 26 s on 16 vCPUs (Intel Xeon).", "PBEsol single point with band energies, 2 runs (24 atoms, 24 k-points): 10 s (bands at 12 k-points) and 14 s (bands at 20 k-points) on 4 vCPUs (Intel Xeon).", "Together these used 23 vCPU-minutes."]}}